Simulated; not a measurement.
{"formula": "HfAu8Zn2", "space_group": "C2/m", "property": "Mössbauer parameters", "of": {"nucleus": "197Au"}, "method": {"name": "r²SCAN", "program": "dft", "known_error": "Those of linear gold(I) were 11 to 38% too small, and those of square-planar gold(III) up to 1.9 mm/s off, most of all where the measured one is near zero."}, "notes": ["Spin–orbit coupling is left out, which can move the gradients at and beside Hf and Au. In our tests it moved some heavy elements' by next to nothing, and Bi's in Bi₂Se₃ by over half.", "Where the asymmetry is near 1, the signs and Vzz's axis say little."], "caution": "Some of these results are doubtful; see the notes after them.", "values": {"sites": {"Au1": {"isomer_shift_mm_per_s": null, "quadrupole_splitting_mm_per_s": -1.06, "Vzz_1e21_V_per_m2": -9.1, "asymmetry": 0.79, "Vzz_axis": "along c"}, "Au2": {"isomer_shift_mm_per_s": null, "quadrupole_splitting_mm_per_s": -0.5, "Vzz_1e21_V_per_m2": -4.35, "asymmetry": 0.69, "Vzz_axis": "along its bonds to Au and Zn"}, "Au3": {"isomer_shift_mm_per_s": null, "quadrupole_splitting_mm_per_s": 1.11, "Vzz_1e21_V_per_m2": 9.46, "asymmetry": 0.81, "Vzz_axis": "at 50° to its shortest bond (to Zn)"}, "Au4": {"isomer_shift_mm_per_s": null, "quadrupole_splitting_mm_per_s": -0.52, "Vzz_1e21_V_per_m2": -4.85, "asymmetry": 0.13, "Vzz_axis": "at 39° to its shortest bond (to Zn)"}}}, "structure": {"cell": {"a": 14.609, "b": 4.034, "c": 6.679, "beta": 107.22}, "sites": [["Hf", "2a", 0, 0, 0], ["Au", "4i", 0.1072, 0, 0.4581], ["Au", "4i", 0.1788, 0, 0.9088], ["Au", "4i", 0.3574, 0, 0.8043], ["Au", "4i", 0.4587, 0, 0.2728], ["Zn", "4i", 0.2774, 0, 0.3443]], "relaxed_in": "r²SCAN", "starting_structure": "a calculated one from the Alexandria database"}, "ground_state": {"method": "r²SCAN", "program": "dft", "energy_above_hull_meV_per_atom": 29, "magnetic_order": "none"}, "notes_on_the_results": {"notes": ["The parameters are for atoms at rest. Velocities are for the γ ray of 77.3 keV. The splitting has the sign of eQVzz, for the ground level's tabulated quadrupole moment Q of +547 mb (Stone, IAEA, INDC(NDS)-0833, 2021). A site's number counts its element's sites in the structure's order.", "At Au1 the isomer shift comes out as +1.08 mm/s.", "At Au2 the isomer shift comes out as +0.98 mm/s.", "At Au2, a coarser mesh of k-points changes the quadrupole splitting by 0.02 mm/s.", "At Au3 the isomer shift comes out as +1.85 mm/s.", "At Au4 the isomer shift comes out as +1.70 mm/s.", "By Löwdin's projections in the DFT code, Au1's d orbitals hold 9.74 electrons, and dxy + dx²−y² − (dxz + dyz)/2 − dz² is +0.02, with z along the axis of Vzz; Au3's d orbitals hold 9.69 electrons, and dxy + dx²−y² − (dxz + dyz)/2 − dz² is 0.00, with z along the axis of Vzz; Au4's d orbitals hold 9.68 electrons, and dxy + dx²−y² − (dxz + dyz)/2 − dz² is −0.03, with z along the axis of Vzz. These counts move charge from anions to cations, so they compare only between sites with like neighbours, and to about 0.03 electron. A positive imbalance makes Vzz more positive, but uneven p orbitals, which aren't counted, often outweigh it.", "The isomer shift is against a source in Pt, from the density at the nucleus by a straight line that is fitted to the measured shifts of 12 sites. It misses those by nearly a fifth of their range, so the shift isn't given as a value."]}, "run_times": {"this_property": ["r²SCAN single point with electric field gradients (11 atoms, 1,024 k-points): 26 s on 16 vCPUs (Intel Xeon).", "r²SCAN single point with electric field gradients on a coarser k-mesh as a check (11 atoms, 512 k-points): 1.9 min on 4 vCPUs (Intel Xeon).", "r²SCAN single point (11 atoms, 512 k-points): 28 s on 16 vCPUs (AMD EPYC).", "Together these used 22 vCPU-minutes."]}}